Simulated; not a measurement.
{"formula": "Cs2AgNiCl6", "space_group": "I4/mmm", "property": "Bader charges", "method": {"name": "r²SCAN+U+rVV10 (U = 2.4 eV on Ni), with Bader's analysis of the density", "program": "our DFT code", "known_error": "In our tests on over 100 crystals, our DFT code's and VASP's mean charges of an element differed by 0.01 e in the median, and by about 0.3 e at most, in perchlorates, where our DFT code's match a calculation with all the electrons."}, "notes": ["Sites are numbered by element in the order of the structure's list, and are given only where an element's atoms differ by 0.05 e or more.", "A Bader charge is not an oxidation state: in a salt it's usually smaller, and in an alloy it also counts how the atoms share the space.", "Our own script averages the atoms' charges, and gives any maximum of the density on a bond between two like atoms of a non-metal or metalloid to those atoms.", "Electrons between the atoms, as in an electride, count as an atom's unless the density has a maximum there.", "The remaining notes are on the crystal's structure and ground state.", "r²SCAN+U+rVV10 can choose the wrong magnetic order, or give one to a crystal that really has none."], "caution": "The crystal's structure or ground state is in some doubt; see the notes after the results.", "structure": {"cell": {"a": 7.018, "c": 10.379}, "sites": [["Cs", "4d", 0, 0.5, 0.25], ["Ag", "2a", 0, 0, 0], ["Ni", "2b", 0, 0, 0.5], ["Cl", "4e", 0, 0, 0.2774], ["Cl", "8h", 0.252, 0.252, 0]], "relaxed_in": "r²SCAN+U+rVV10 (U = 2.4 eV on Ni)", "starting_structure": "a calculated one from the Alexandria database"}, "values": {"mean_charges_e": {"Cs": 0.87, "Ag": 0.83, "Ni": 1.17, "Cl": -0.62}, "charges_of_unlike_sites_e": {"Cl1": -0.66, "Cl2": -0.6}, "mean_basin_volumes_Å3": {"Cs": 33.7, "Ag": 16.8, "Ni": 10.2, "Cl": 26.9}}, "ground_state": {"method": "r²SCAN+U+rVV10", "program": "our DFT code", "energy_above_hull_meV_per_atom": 48, "magnetic_order": "ferrimagnetic", "kind_of_order_is_decided_in_this_method": false}, "notes_on_the_results": {"notes": ["The remaining notes are on the crystal's structure and ground state.", "The magnetic order is undecided, since the lowest states are too close to rank with confidence.", "The crystal comes out as a metal with its U, which suits insulators: a U favours moments, and an order of charges or orbitals that would open a gap can be missed."]}, "run_times": {"this_property": ["Our DFT code, r²SCAN+U+rVV10 single point with Bader charges (40 atoms, 100 k-points, spin-polarised): 93 s on 16 vCPUs (AMD EPYC)."]}}